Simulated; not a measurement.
{"material": "amorphous Si₆₁Zr₂₁Ge₁₈ oxide", "family": "silicate glasses and oxynitrides", "design": {"base": "Si", "second": "Zr", "second_percent": 21, "third": "Ge", "third_percent": 18, "fourth": null, "fourth_percent": 0, "nitrogen": 0}, "nominal_atomic_percent": {"Ge": 6.0, "O": 66.67, "Si": 20.33, "Zr": 7.0}, "method": "One cell of this glass, which learned potentials quenched from the melt and DFT then relaxed. One cell's values scatter about the glass's. Springs kept the hot anions from pairing. So fast a quench leaves more disorder than a real glass has, and the composition may really crystallise or unmix. VASP then calculated the cells in r²SCAN+rVV10 at one k-point, without spin. A cell counts as relaxed if no force is over 0.15 eV/Å. A learned potential proposes how the ions follow a strain or a field, and directions in which it slides are pinned. That can leave one cell's modulus a fifth too high. The moduli are Voigt's averages, an upper bound. Neighbours are counted within 1.32 times the cation's usual distance to its three nearest anions, and their means are over the cations. The mean bond length averages each kind of bond's median. The formation energy is from the elements' crystals and molecules, whose runs had their own cutoff and k-meshes, with no correction. The electrons' responses are plain r²SCAN's. The spectrum is of independent electrons on a finer mesh, with the empty bands raised by HSE06's shift. Tauc's line is fitted where α is 30,000 to 200,000 per cm, and no gap is given where it ends well below the cells' lowest transitions. The index is at 633 nm, from ε∞ in a finite field, with that spectrum's dispersion.", "check_against_measurements": {"summary": "Against measurements on dense films and bulk glasses of oxides and oxynitrides, this method's mean error, and its root-mean-square error in a change, were: density 1% low and 5% (45 cases); Young's modulus 18% low and 21% (29 cases); index 1% high and 3% (34 cases); dielectric constant κ 3% low and 37% (76 cases); Tauc gap 13% low and 23% (31 cases, and 1 with no value). Over amorphous materials of all sorts, they were 1% high and 2% for 50 bond lengths, and 1% high and 13% for 53 coordination numbers. No formation energy or thermal conductivity was compared.", "properties": {"density": {"bar": "met", "least_change_taken_as_resolved": "12%"}, "Young's modulus": {"bar": "missed, with an error in a change of 21% (23% among films), against a bar of 11% and 64% for predicting no change", "least_change_taken_as_resolved": "26%"}, "refractive index": {"bar": "missed, with an error in a change of 4.1% among films, against a bar of 3.5% and 19% for predicting no change", "least_change_taken_as_resolved": "7%"}, "dielectric constant κ": {"bar": "missed, with an error in a change of 37% (45% among films), against a bar of 15% and 90% for predicting no change", "least_change_taken_as_resolved": "57%"}, "Tauc gap": {"bar": "missed, with an error in a change of 23%, against a bar of 9% and 39% for predicting no change", "least_change_taken_as_resolved": "26%"}, "mean bond length": {"bar": "missed, with an error in a change of 2.7% among films, against a bar of 2% and 22% for predicting no change", "least_change_taken_as_resolved": "4%"}, "mean coordination number": {"bar": "missed, with an error in a change of 13% (15% among films), against a bar of 10% and 69% for predicting no change", "least_change_taken_as_resolved": "17%"}}}, "atoms_in_the_cell": {"Ge": 6, "O": 66, "Si": 20, "Zr": 7}, "density_g_per_cm3": 2.831, "mean_coordination": 4.121, "mean_bond_length_angstrom": 1.732, "formation_energy_ev_per_atom": -2.841, "failures": ["It gave no elastic constants. They came out unstable, which this method's noise can cause."], "structure_from_the_learned_potential": {"cubic_cell_side_angstrom": 11.711, "positions_angstrom": {"Ge": [[3.735, 11.204, 0.47], [5.526, 10.649, 7.882], [4.76, 4.404, 2.306], [6.167, 8.79, 5.43], [9.91, 9.834, 1.812], [3.646, 1.053, 6.158]], "O": [[3.681, 0.389, 4.563], [1.952, 1.571, 6.279], [2.866, 2.675, 0.001], [3.054, 4.323, 2.016], [6.906, 3.206, 10.614], [3.675, 9.714, 11.246], [3.376, 7.061, 4.01], [6.41, 0.202, 8.631], [11.313, 11.586, 8.442], [0.701, 3.717, 1.11], [11.042, 5.648, 2.284], [2.386, 6.895, 6.419], [10.231, 1.952, 9.608], [9.328, 4.496, 5.279], [5.873, 3.569, 1.271], [6.878, 10.845, 1.861], [4.316, 10.998, 2.135], [5.126, 3.819, 3.893], [10.379, 7.185, 4.335], [5.79, 9.963, 4.172], [8.865, 9.984, 0.439], [5.526, 8.629, 1.974], [7.496, 0.435, 11.322], [5.197, 6.074, 1.953], [9.654, 1.817, 4.757], [11.453, 7.012, 8.407], [5.032, 9.327, 9.01], [2.168, 1.808, 2.396], [1.096, 1.972, 9.089], [8.848, 4.211, 8.97], [4.73, 0.568, 11.39], [6.408, 9.738, 11.216], [7.059, 5.582, 11.533], [9.163, 7.051, 7.196], [2.464, 9.582, 3.382], [9.188, 7.124, 9.827], [4.592, 4.619, 10.994], [4.452, 5.346, 5.836], [6.596, 9.856, 6.746], [10.05, 9.243, 8.444], [4.59, 2.576, 6.192], [0.951, 7.511, 3.002], [4.414, 2.443, 9.556], [0.744, 9.515, 7.365], [0.524, 0.015, 4.142], [0.813, 6.251, 0.158], [3.118, 7.703, 1.537], [2.045, 11.322, 0.938], [10.266, 4.814, 11.691], [0.2, 0.299, 10.917], [4.735, 7.988, 6.036], [0.789, 9.379, 11.344], [1.584, 3.935, 7.259], [7.31, 7.573, 4.952], [2.625, 3.723, 4.88], [0.055, 3.263, 5.196], [2.444, 7.638, 9.575], [11.436, 4.175, 9.018], [2.349, 4.239, 9.7], [9.39, 10.477, 3.324], [4.877, 7.585, 11.325], [10.11, 2.777, 7.138], [10.357, 8.152, 1.871], [10.298, 10.668, 6.238], [4.072, 11.449, 7.244], [11.331, 10.826, 1.491]], "Si": [[1.506, 3.099, 5.877], [9.946, 7.623, 8.501], [3.567, 3.45, 10.453], [0.609, 10.866, 0.231], [5.65, 10.121, 2.591], [2.167, 3.074, 1.416], [1.208, 3.574, 8.785], [10.106, 3.282, 8.664], [10.164, 3.129, 5.548], [11.1, 7.134, 2.899], [4.21, 3.849, 5.231], [5.082, 9.081, 10.608], [4.768, 7.427, 1.253], [11.59, 5.085, 0.853], [11.558, 1.018, 9.519], [7.432, 10.739, 0.319], [2.452, 8.032, 3.104], [6.109, 4.276, 11.515], [3.745, 6.791, 5.58], [11.023, 10.252, 7.608]], "Zr": [[1.448, 7.767, 7.887], [8.773, 5.358, 10.568], [8.921, 6.457, 5.398], [1.933, 7.784, 11.41], [10.361, 11.673, 4.576], [6.098, 1.401, 10.177], [2.278, 11.672, 3.275]]}}, "structure_relaxed_by_dft": {"cubic_cell_side_angstrom": 11.644, "positions_angstrom": {"Ge": [[3.73, 11.165, 0.438], [5.518, 10.599, 7.849], [4.72, 4.378, 2.326], [6.117, 8.757, 5.399], [9.849, 9.738, 1.795], [3.629, 1.04, 6.134]], "O": [[3.685, 0.381, 4.538], [1.935, 1.562, 6.241], [2.89, 2.656, 0.021], [3.012, 4.317, 2.029], [6.925, 3.325, 10.557], [3.659, 9.635, 11.205], [3.371, 6.976, 3.974], [6.412, 0.243, 8.564], [11.289, 11.483, 8.439], [0.683, 3.66, 1.061], [10.964, 5.565, 2.272], [2.336, 6.803, 6.353], [10.116, 1.933, 9.515], [9.267, 4.458, 5.194], [5.801, 3.521, 1.263], [6.871, 10.819, 1.841], [4.311, 10.989, 2.106], [5.13, 3.788, 3.898], [10.322, 7.153, 4.303], [5.779, 9.957, 4.159], [8.85, 9.961, 0.394], [5.498, 8.604, 1.977], [7.483, 0.505, 11.254], [5.193, 6.041, 1.986], [9.6, 1.79, 4.659], [11.403, 6.951, 8.432], [5.011, 9.276, 8.954], [2.138, 1.797, 2.411], [1.074, 1.969, 9.075], [8.744, 4.18, 8.812], [4.719, 0.546, 11.21], [6.384, 9.728, 11.139], [7.003, 5.626, 11.582], [9.146, 7.007, 7.136], [2.496, 9.507, 3.343], [9.087, 7.011, 9.778], [4.545, 4.661, 10.958], [4.471, 5.326, 5.846], [6.593, 9.799, 6.721], [9.986, 9.166, 8.455], [4.587, 2.554, 6.203], [0.946, 7.461, 2.946], [4.43, 2.508, 9.491], [0.717, 9.417, 7.297], [0.522, 11.609, 4.169], [0.773, 6.198, 0.139], [3.115, 7.628, 1.505], [2.04, 11.28, 0.921], [10.162, 4.726, 11.597], [0.117, 0.348, 10.926], [4.663, 7.985, 6.007], [0.769, 9.354, 11.243], [1.565, 3.915, 7.221], [7.226, 7.514, 4.905], [2.642, 3.719, 4.861], [0.072, 3.261, 5.108], [2.478, 7.599, 9.531], [11.332, 4.159, 8.956], [2.31, 4.241, 9.669], [9.302, 10.333, 3.319], [4.912, 7.533, 11.259], [10.088, 2.734, 7.04], [10.284, 8.053, 1.807], [10.189, 10.607, 6.243], [4.042, 11.373, 7.232], [11.295, 10.725, 1.549]], "Si": [[1.501, 3.091, 5.829], [9.883, 7.543, 8.487], [3.546, 3.472, 10.408], [0.593, 10.822, 0.25], [5.636, 10.107, 2.575], [2.148, 3.054, 1.419], [1.176, 3.567, 8.746], [10.016, 3.26, 8.558], [10.116, 3.098, 5.453], [11.032, 7.061, 2.861], [4.221, 3.828, 5.243], [5.07, 9.028, 10.547], [4.777, 7.384, 1.249], [11.487, 5.022, 0.821], [11.46, 1.017, 9.49], [7.415, 10.724, 0.299], [2.457, 7.954, 3.066], [6.056, 4.323, 11.497], [3.723, 6.744, 5.555], [10.944, 10.17, 7.595]], "Zr": [[1.45, 7.693, 7.848], [8.634, 5.234, 10.497], [8.849, 6.409, 5.345], [1.896, 7.742, 11.343], [10.275, 11.564, 4.551], [6.116, 1.464, 10.092], [2.258, 11.588, 3.269]]}}, "run_times": ["melt and quench on the learned potential PET-MAD-S 1.6 (with VASP's single points, to correct its pressure), 6 runs (99 to 102 atoms): 10,795 to 19,206 s each on 4 vCPUs (AMD EPYC).", "r²SCAN+rVV10 relaxation in VASP, 6 runs (99 to 102 atoms): 457 to 3,370 s each on 16 vCPUs (AMD EPYC, Intel Xeon).", "r²SCAN response to a field in VASP, 4 runs (99 to 102 atoms): 1,521 to 4,456 s each on 16 vCPUs (AMD EPYC).", "r²SCAN+rVV10 force constants in VASP, 4 runs (99 to 102 atoms): 832 to 1,675 s each on 16 vCPUs (AMD EPYC, Intel Xeon).", "r²SCAN+rVV10 elastic constants in VASP, 5 runs (99 to 102 atoms): 1,530 to 2,315 s each on 16 vCPUs (AMD EPYC, Intel Xeon).", "HSE06 levels in VASP, 4 runs (99 to 102 atoms): 198 to 236 s each on 16 vCPUs (AMD EPYC, Intel Xeon).", "r²SCAN optical spectrum in VASP, 4 runs (99 to 102 atoms): 654 to 1,214 s each on 16 vCPUs (AMD EPYC, Intel Xeon).", "r²SCAN response to a field in VASP (again, by damped steps, as the Born charges had missed their sum rule) (102 atoms): 1,939 s on 16 vCPUs (Intel Xeon).", "r²SCAN+rVV10 elastic constants in VASP, with no result: 1,958 s on 16 vCPUs (Intel Xeon)."]}